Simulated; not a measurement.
{"film": "amorphous InGaZnO₄", "guest": "Ir", "charge": "+3", "method": "Plane-wave PAW DFT in our DFT code, at Γ, in fixed periodic cells with one added atom of the guest. Many starts were proposed by a learned potential, and r²SCAN found every structure here, with a cutoff of 330 eV, coarse grids and a held total spin. Energies are single points at those structures, with a free spin and the program's search for lower electronic states, in r²SCAN, r²SCAN+rVV10 and PBEsol at 570 eV, and in HSE06 and DD-PBE0 at 510 eV. (The cutoffs are smooth, and the program's warnings quote their upper ends, 10% higher.) Another method may prefer another site, spin or path than r²SCAN's. DD-PBE0 is PBE0 with 1/ε∞ of exact exchange, here 0.25. A full shell with a wide gap was tested for a magnetic state only in r²SCAN. There is no spin–orbit coupling, and no thermal or zero-point term. A cell's highest filled and lowest empty Kohn–Sham levels are given where they lie at the guest, shifted for its images, which can put them outside the gap.", "cells": "The film is modelled by 6 periodic cells, with no surface, which were chosen from 8 for a low energy and a wide gap. First the learned potential PET-MAD-S 1.6 quenched them from the melt at a median rate of about 60 K/ps, with springs to keep hot anions from pairing. r²SCAN, in an earlier build of our DFT code, then aged each by keeping whichever of over 100 local disturbances lowered it, and r²SCAN+rVV10 relaxed it to zero stress. This record uses 3 of them.", "check_against_measurements": "This film and charge haven't been checked. In the method's main check, which it missed, singly charged ions' barriers in SiO₂ and As₂Se₃ were about a quarter too low. Six looser comparisons were from 56% too low to 31% too high, and four disputed or doubtful measurements were missed by factors of 2 to 9.", "known_errors": "Cells' barriers scatter by a median 21% of their mean. A missed chain leaves a barrier too high, and a missed site too low. Searched twice as hard from another seed, 11 barriers under 2.8 eV moved by a mean of 7% (37% at worst). Higher ones are usually too high: 11 moved by a mean of 12% (39% at worst), mostly downwards. The RPA, at r²SCAN's structures, differed from 113 full shells' barriers by a mean of 4%, and VASP's r²SCAN from 14 barriers by 1%. In cells four times as large, 9 barriers at charge +1 moved by a mean of 1.4%, and 3 other saddles weren't found again. Real films have rarer and deeper traps, and other defects, than a few small cells do.", "film_alone": {"atoms_in_a_cell": {"Ga": 15, "In": 15, "O": 60, "Zn": 15}, "density_g_per_cm3": 6.12, "r²SCAN_permittivity_at_Γ_as_a_median_of_three_cells": {"static": 12.6, "optical": 3.97}, "gap_at_Γ_eV": {"r²SCAN": 1.51, "r²SCAN+rVV10": 1.47, "PBEsol": 0.96, "HSE06": 2.66, "DD-PBE0": 3.38}}, "definitions": "A cell's barrier is the highest top on the lowest chain of hops found that takes the guest from its lowest site to a site at least 10 Å away, and counts from the lowest site. The search, in r²SCAN, pulled the guest from the low sites in many directions, ran elastic bands between some of them, converged the saddles that mattered, and relaxed to both sides of each. The other methods were run only at the first site and r²SCAN's one or two highest tops, so they can miss their own highest. It's that atom's own barrier, with no field and no other defect. The charge is the whole cell's, and the barrier has no correction for its images. The film's strain energy is that of its atoms as they stand, with the guest taken away, over the untouched film. Its lasting change compares the last site with the first, each emptied and relaxed. Two of the film's atoms count as bonded up to 0.33 Å over their covalent radii's sum, unless both are Si, Ge, B or P and they share two or more N, O or C neighbours. A bond is listed as broken or made only if their distance also changes by over 0.5 Å, and a metal's contacts with metals, Si or Ge aren't listed.", "this_charge's_mean_energy_over_the_stablest_at_mid-gap_eV": {"r²SCAN": 0.0, "HSE06": 0.0}, "methods_spread_percent_of_r²SCAN's": 15, "methods_agree_on_the_cells'_order": false, "rates": {"about": "log₁₀ of the rate a second of such a move, from each method's mean barrier, with an assumed prefactor of 10¹³ a second, no field, and the film and the charge unchanged. An error of 0.2 eV is 1.5 powers of ten at 400 °C.", "100 °C": {"r²SCAN": -39.4, "r²SCAN+rVV10": -39.4, "PBEsol": -36.3, "HSE06": -43.6, "DD-PBE0": -44.1, "r²SCAN's_slowest_and_fastest_cells": [-48.0, -24.7]}, "400 °C": {"r²SCAN": -16.0, "r²SCAN+rVV10": -16.0, "PBEsol": -14.3, "HSE06": -18.4, "DD-PBE0": -18.7, "r²SCAN's_slowest_and_fastest_cells": [-20.8, -7.9]}}, "by_cell": {"cell 1": {"search": "10 paths that a learned potential proposed, 287 pulls and 17 bands met 250 sites and 63 converged saddles, in 15,549 force calls, of which the last 5,138 gained little or nothing.", "r²SCAN": {"lowest_site": {"film's_bonds_changed": {"broken": {"Ga–O": 1, "Zn–O": 1}, "made": {"Ga–O": 1}}, "neighbours_Å": "O 2.04, O 2.05, O 2.06, O 2.10, O 2.10, O 2.29", "guest's_Bader_charge_e": 1.37, "cell's_moment_μB": 0, "highest_filled_level": {"over_the_film's_valence_edge_eV": 0.05, "share_on_the_guest": 0.59}, "film's_strain_energy_eV": 4.71}, "highest_top": {"distance_from_the_lowest_site_Å": 7.3, "film's_bonds_changed_since_then": {"broken": {"Ga–O": 2, "In–O": 1, "Zn–O": 2}, "made": {"Ga–O": 3, "Zn–O": 2}}, "guest's_Bader_charge_e": 1.26, "cell's_moment_μB": 0, "highest_filled_level": {"over_the_film's_valence_edge_eV": 0.24, "share_on_the_guest": 0.57}, "film's_strain_energy_eV": 6.77}, "hops": [{"top_eV": 2.52, "neighbours_at_the_top_Å": "O 1.92, O 2.00, O 2.08, O 2.12, O 2.33, O 2.41, In 2.63", "next_site_eV": 0.63, "guest_moves_Å": 4.1, "film's_largest_move_Å": 1.7, "lesser_sites_passed": 2}, {"top_eV": 2.34, "neighbours_at_the_top_Å": "O 1.94, O 1.96, O 2.00, O 2.00", "next_site_eV": 0.64, "neighbours_there_Å": "O 1.94, O 2.03, O 2.05, O 2.10, O 2.10, O 2.14", "guest_moves_Å": 1.7, "film's_largest_move_Å": 1.9, "lesser_sites_passed": 1}, {"top_eV": 2.68, "next_site_eV": 0.44, "neighbours_there_Å": "O 2.02, O 2.02, O 2.03, O 2.09, O 2.19, O 2.23", "guest_moves_Å": 0.7, "film's_largest_move_Å": 1.6, "lesser_sites_passed": 6}, {"top_eV": 2.76, "neighbours_at_the_top_Å": "O 1.88, O 1.92, O 1.99, O 2.10, O 2.63", "next_site_eV": 1.58, "neighbours_there_Å": "O 2.04, O 2.06, O 2.06, O 2.06, O 2.20, O 2.20", "guest_moves_Å": 2.8, "film's_largest_move_Å": 1.4, "lesser_sites_passed": 5}, {"top_eV": 2.79, "next_site_eV": 1.29, "neighbours_there_Å": "O 2.00, O 2.06, O 2.08, O 2.11, O 2.18, O 2.26", "guest_moves_Å": 3.0, "film's_largest_move_Å": 2.5, "lesser_sites_passed": 7}, {"top_eV": 2.58, "neighbours_at_the_top_Å": "O 1.92, O 1.99, O 2.09, O 2.17, O 2.24", "next_site_eV": 1.34, "neighbours_there_Å": "O 1.82, O 2.02, O 2.03, O 2.08, O 2.11, In 2.75", "guest_moves_Å": 1.4, "film's_largest_move_Å": 2.5, "lesser_sites_passed": 1}], "film's_bonds_changed_at_the_end": {"broken": {"Ga–O": 4, "In–O": 5, "Zn–O": 5}, "made": {"Ga–O": 5, "In–O": 4, "Zn–O": 4}}, "lasting_change_in_the_film_eV": 1.92}}, "cell 3": {"search": "630 pulls and 12 bands met 467 sites and 46 converged saddles, in 32,632 force calls, of which the last 9,924 gained little or nothing.", "r²SCAN": {"first_site": {"film's_bonds_changed": {"broken": {"Ga–O": 5, "In–O": 6, "Zn–O": 8}, "made": {"Ga–O": 4, "In–O": 4, "Zn–O": 6}}, "neighbours_Å": "O 2.00, O 2.03, O 2.06, O 2.06, O 2.12, O 2.12", "guest's_Bader_charge_e": 1.57, "cell's_moment_μB": 0.0, "guest's_Hirshfeld_moment_μB": 0.3, "highest_filled_level": {"over_the_film's_valence_edge_eV": 0.72, "share_on_the_guest": 0.39}, "film's_strain_energy_eV": 6.67, "atoms_within_3.6_Å_of_the_guest_xyz": "O -0.95 1.08 -1.39; O -0.52 -1.67 -1.03; O 1.79 0.10 -1.02; O 0.60 1.85 0.67; O -1.83 -0.39 1.00; O 0.95 -1.20 1.47; Zn -2.46 -1.06 -0.72; Zn -1.11 2.75 -0.28; In 0.35 -3.00 0.32; In 2.90 -0.94 0.62; In 2.39 2.12 -0.54; Zn -0.13 -1.42 -2.95; Zn 0.62 2.20 2.55"}, "highest_top": {"distance_from_the_lowest_site_Å": 0.9, "film's_bonds_changed_since_then": {"broken": {"Ga–O": 2, "In–O": 3, "Zn–O": 3}, "made": {"Ga–O": 3, "In–O": 3, "Zn–O": 4}}, "neighbours_Å": "O 1.85, O 1.99, O 1.99, O 2.06, Zn 2.52", "guest's_Bader_charge_e": 1.22, "cell's_moment_μB": 0.0, "guest's_Hirshfeld_moment_μB": 0.01, "highest_filled_level": {"over_the_film's_valence_edge_eV": -0.04, "share_on_the_guest": 0.56}, "film's_strain_energy_eV": 6.85}, "hops": [{"top_eV": 4.33, "neighbours_at_the_top_Å": "O 1.85, O 1.99, O 1.99, O 2.06, Zn 2.52", "next_site_eV": 1.41, "neighbours_there_Å": "O 2.05, O 2.05, O 2.06, O 2.11, O 2.12, O 2.21, Zn 2.59", "guest_moves_Å": 2.2, "film's_largest_move_Å": 3.3, "lesser_sites_passed": 5}, {"top_eV": 3.22, "neighbours_at_the_top_Å": "O 1.82, O 2.05, O 2.05, O 2.07, Zn 2.64", "next_site_eV": 1.14, "neighbours_there_Å": "O 2.05, O 2.06, O 2.09, O 2.13, O 2.17, O 2.17, Ga 2.61, Zn 2.67", "guest_moves_Å": 2.8, "film's_largest_move_Å": 1.4, "lesser_sites_passed": 6}, {"top_eV": 4.01, "neighbours_at_the_top_Å": "O 1.88, O 1.92, O 1.95, O 2.46, In 2.69", "next_site_eV": 1.1, "neighbours_there_Å": "O 2.00, O 2.05, O 2.09, O 2.12, O 2.13, O 2.14, In 2.62", "guest_moves_Å": 2.3, "film's_largest_move_Å": 1.3, "lesser_sites_passed": 2}, {"top_eV": 3.55, "neighbours_at_the_top_Å": "O 1.89, O 1.96, O 1.99, O 2.05, In 2.65", "next_site_eV": 2.62, "neighbours_there_Å": "O 1.91, O 1.94, O 2.05, O 2.11, O 2.17, In 2.61", "guest_moves_Å": 1.1, "film's_largest_move_Å": 1.1, "lesser_sites_passed": 2}, {"top_eV": 3.52, "neighbours_at_the_top_Å": "O 1.94, O 1.98, O 1.99, O 2.22, O 2.24, In 2.74", "next_site_eV": 2.82, "neighbours_there_Å": "O 2.02, O 2.06, O 2.07, O 2.08, O 2.14, O 2.21", "guest_moves_Å": 3.9, "film's_largest_move_Å": 0.9, "lesser_sites_passed": 6}, {"top_eV": 3.65, "top_is": "the highest point of a pull or a band, as no saddle converged", "neighbours_at_the_top_Å": "O 1.89, O 1.99, O 2.03, O 2.10, O 2.49", "next_site_eV": 0.99, "neighbours_there_Å": "O 1.98, O 2.04, O 2.04, O 2.10, O 2.12, O 2.23", "guest_moves_Å": 1.7, "film's_largest_move_Å": 1.5}], "film's_bonds_changed_at_the_end": {"broken": {"Ga–O": 4, "In–O": 13, "Zn–O": 7}, "made": {"Ga–O": 7, "In–O": 14, "Zn–O": 8}}, "lasting_change_in_the_film_eV": -0.63}}}, "doubts": ["Some of these results are doubtful; see the notes after them."], "notes_on_the_results": {"doubts": ["In cell 1 the guest leaves the film damaged, so a lower way probably exists, which may be a collective one.", "At the highest top in cell 2, in r²SCAN, r²SCAN+rVV10, PBEsol, HSE06 and DD-PBE0, an electron lies in the film, away from the guest.", "At the highest top in cell 2, the state in r²SCAN+rVV10 and PBEsol has a moment of about 2 μB, but the structure was found with 0.", "At the highest top in cell 2, the state in r²SCAN, HSE06 and DD-PBE0 has opposite spins on different atoms, but the structure was found without spin.", "At the highest top in cell 2, the program questions the state or energy in HSE06 and DD-PBE0 (gap_may_close).", "In cell 2 the guest leaves the film damaged, so a lower way probably exists, which may be a collective one.", "At the lowest site in cell 3, in PBEsol, an electron lies in the film, away from the guest.", "At the lowest site in cell 3, the state in PBEsol has a moment of about 1 μB, but the structure was found with 0.", "At the lowest site in cell 3, the state in r²SCAN+rVV10 has opposite spins on different atoms, but the structure was found without spin.", "At the lowest site in cell 3, the program questions the state or energy in PBEsol (changed_orbitals)."]}, "run_times": ["further relaxations at one charge, in r²SCAN at the searches' cutoff, in our DFT code, 3 runs (106 atoms): 127 to 166 s each on one H100.", "a stretch of the search for hops, in r²SCAN at the searches' cutoff, in our DFT code, 10 runs (106 atoms): 385 to 3,378 s each on one H100.", "searches for saddles and their ends with a learned potential, and not DFT, 8 runs (106 atoms): 649 to 973 s each on one shared H100.", "saddles from proposed paths, in r²SCAN at the searches' cutoff, in our DFT code, 2 runs (106 atoms): 119 to 331 s each on one H100.", "bands that could complete a lower chain, in r²SCAN at the searches' cutoff, in our DFT code (106 atoms): 46 s on one H100.", "single points in r²SCAN, with the search for lower states, in our DFT code, 13 runs (105 to 106 atoms): 34 to 2,037 s each on 8 vCPUs (AMD EPYC, AMD EPYC 9755, Intel Xeon).", "single points in r²SCAN, then r²SCAN+rVV10, then PBEsol, with the search for lower states, in our DFT code, 8 runs (106 atoms): 318 to 1,497 s each on 8 vCPUs (AMD EPYC, AMD EPYC 9755, Intel Xeon).", "single points in HSE06, then DD-PBE0, with the search for lower states, in our DFT code, 8 runs (106 atoms): 30 to 64 s each on one H100.", "relaxations of the film with the guest taken out, in r²SCAN at the searches' cutoff, in our DFT code, 4 runs (105 atoms): 125 to 841 s each on 4 vCPUs (AMD EPYC, AMD EPYC 9755, Intel Xeon)."]}